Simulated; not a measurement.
{"formula": "NiMn5Cl12", "space_group": "C2/m", "property": "effective masses", "method": {"name": "r²SCAN+U+rVV10 without spin–orbit coupling or phonons, as the bare bands' conductivity masses, averaged over each edge's carriers at 300 K", "program": "The DFT code and BoltzTraP2 26.3.1"}, "notes": ["The layers lie in the ab plane.", "A carrier's mass is the harmonic mean over directions.", "The distance to the next band is the least at one k-point, among the states within 0.1 eV of the edge.", "A density-of-states mass is that of one band with both spins which would hold as many carriers.", "The moments are held in their order, which a real crystal may have lost at 300 K. Another order, even of nearly the same energy, can halve or double a heavy mass.", "Values are capped at 50 mₑ. A heavier mass is only rough, and the interpolation's noise can make it far too light.", "The calculated cell is nearly 3 copies of a smaller one. That folds the bands, so the next band can be the same one, brought from another wavevector.", "These masses can depend strongly on the U, and with the same U two codes differed by a quarter in one of our tests. Real carriers in such a crystal may hop as small polarons, which are left out.", "The remaining notes are on the crystal's structure and ground state.", "In our tests on five chlorides and bromides, the gap in r²SCAN with a U was up to 1.5 eV too narrow.", "r²SCAN+U+rVV10 can choose the wrong magnetic order, or give one to a crystal that really has none."], "caution": "Some of these results are doubtful; see the notes after them.", "values": {"electron_mass_mₑ": "over 50", "electron_masses_by_direction_mₑ": {"along a": "over 50", "along b": "over 50", "normal to the ab plane": "over 50"}, "electron_mass_within_layers_mₑ": "over 50", "electron_density_of_states_mass_mₑ": 19, "effective_density_of_conduction_states_at_300_K_per_cm3": 2.1e+21, "distance_to_the_next_conduction_band_of_its_spin_eV": 0.0, "distance_to_the_conduction_bottom_of_the_other_spin_eV": 1.1, "hole_mass_mₑ": 2.9, "hole_masses_by_direction_mₑ": {"along a": 2.0, "along b": 2.0, "normal to the ab plane": "over 50"}, "hole_mass_within_layers_mₑ": 2.0, "hole_density_of_states_mass_mₑ": 3.7, "effective_density_of_valence_states_at_300_K_per_cm3": 1.8e+20, "distance_to_the_next_valence_band_of_its_spin_eV": 0.0, "distance_to_the_valence_top_of_the_other_spin_eV": 0.28}, "structure": {"cell": {"a": 6.323, "b": 10.953, "c": 11.805, "beta": 79.72}, "sites": [["Ni", "2a", 0, 0, 0], ["Mn", "2d", 0, 0.5, 0.5], ["Mn", "4g", 0, 0.3333, 0], ["Mn", "4h", 0, 0.1667, 0.5], ["Cl", "4i", 0.2075, 0, 0.3788], ["Cl", "4i", 0.3579, 0, 0.8832], ["Cl", "8j", 0.1206, 0.1595, 0.1168], ["Cl", "8j", 0.2069, 0.3331, 0.3786]], "relaxed_in": "r²SCAN+U+rVV10 (U = 2.4 eV on Ni and 1.7 eV on Mn)", "starting_structure": "a guess, made by putting other elements into another crystal's structure, and relaxing or resizing it with learned potentials"}, "ground_state": {"method": "r²SCAN+U+rVV10", "program": "dft", "energy_above_hull_meV_per_atom": 5, "magnetic_order": "ferrimagnetic", "kind_of_order_is_decided_in_this_method": false}, "notes_on_the_results": {"notes": ["Electrons: 50 mₑ along a, 52 along b and 1100 normal to the ab plane, with a harmonic mean of 75. Within the layers the mass runs from 50 mₑ along a to 52 along b, with a harmonic mean of 51. Their density-of-states mass, that of one band with both spins which would hold as many carriers as all their valleys do, is 19.3 mₑ. At the edge's own wavevector, the next band of its spin lies 0.04 eV higher. Among the states within 0.1 eV of the edge, that vertical distance falls to zero. The other spin's edge lies about 1.10 eV higher.", "Holes: 1.97 mₑ along a, 1.97 along b and 230 normal to the ab plane, with a harmonic mean of 2.94. Within the layers the harmonic mean is 1.97. Their density-of-states mass, that of one band with both spins which would hold as many carriers as all their valleys do, is 3.65 mₑ. Two bands of one spin meet at the edge, to within 5 meV. The other spin's edge lies about 0.28 eV lower.", "The remaining notes are on the crystal's structure and ground state.", "The magnetic order is undecided, since the lowest states are too close to rank with confidence.", "The gap depends on the order: in r²SCAN+U+rVV10 and on the same k-points, another state, with opposed spins and no net moment, has a gap that is 0.13 eV wider."], "on_the_method": {"known_error": "We have no test on magnets or on bands as narrow as its electrons', whose masses depend strongly on the functional and the U, and whose real carriers often hop as small polarons."}}, "run_times": {"this_property": ["r²SCAN+U+rVV10 single point with band energies, 6 runs (18 atoms, 96 k-points, spin-polarised): from 72 s (bands at 1 k-point) to 5.2 min (bands at 320 k-points) on 16 vCPUs (Intel Xeon), summing to 18 min.", "BoltzTraP2, band interpolation and Boltzmann transport (18 atoms, 12 bands, 564 irreducible k-points): 8 s on 4 vCPUs (Intel Xeon).", "Together these used 4.9 vCPU-hours."]}}